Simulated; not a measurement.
{"formula": "SrLaPt2", "space_group": "Amm2", "property": "Bader charges", "method": {"name": "r²SCAN, with Bader's analysis of the density", "program": "our DFT code", "known_error": "In our tests on over 100 crystals, our DFT code's and VASP's mean charges of an element differed by 0.01 e in the median, and by about 0.3 e at most, in perchlorates, where our DFT code's match a calculation with all the electrons."}, "notes": ["A Bader charge is not an oxidation state: in a salt it's usually smaller, and in an alloy it also counts how the atoms share the space.", "Our own script averages the atoms' charges, and gives any maximum of the density on a bond between two like atoms of a non-metal or metalloid to those atoms.", "Electrons between the atoms, as in an electride, count as an atom's unless the density has a maximum there.", "The values leave out spin–orbit coupling."], "structure": {"cell": {"a": 4.503, "b": 4.063, "c": 11.231}, "sites": [["Sr", "2a", 0, 0, 0], ["La", "2b", 0.5, 0, 0.2744], ["Pt", "2a", 0, 0, 0.7246], ["Pt", "2b", 0.5, 0, 0.5597]], "relaxed_in": "r²SCAN", "starting_structure": "a calculated one from the Alexandria database"}, "values": {"mean_charges_e": {"Sr": 1.34, "La": 1.54, "Pt": -1.44}, "mean_basin_volumes_Å3": {"Sr": 18.3, "La": 22.8, "Pt": 30.8}}, "ground_state": {"method": "r²SCAN", "program": "our DFT code", "energy_above_hull_meV_per_atom": 34, "magnetic_order": "none"}, "notes_on_the_results": {"notes": ["The remaining notes are on the crystal's structure and ground state.", "The crystal lies 34 meV per atom above another structure of this formula, one built by analogy with a form of SrLaGa₂, in space group P2_1/m."]}, "run_times": {"this_property": ["Our DFT code, r²SCAN single point with Bader charges (4 atoms, 2,112 k-points): 52 s on 4 vCPUs (AMD EPYC)."]}}